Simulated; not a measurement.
{"formula": "Tl3CeI7", "space_group": "Cm", "property": "relaxed structure and formation energy", "method": {"name": "r²SCAN+rVV10", "program": "our DFT code", "known_error": "On compounds with a large volume per atom in our tests, it missed measured formation enthalpies by 0.06 eV per atom and volumes by 1.7% on average. Its competing phases and elements may have used any of our builds. Put on one zero, their energies agreed within 0.13 meV per atom in nine of ten, but about one magnetic run in fifty ended in another state."}, "notes": ["A learned potential took the relaxation's first steps, and DFT finished it. No distortion of lower symmetry was looked for, except any that an order of spins or orbitals brings, so the crystal may be unstable against one.", "The values with spin–orbit coupling rest on a further run, with no atom moved. All the others leave it out. In our tests on six compounds, our DFT code and VASP differed by 0.01 eV per atom on average in the coupling's effect on the formation energy.", "The hull is built from a list of measured and predicted phases of these elements, in the same method. Most of those were relaxed by a learned potential and then loosely by DFT, which in a few left the potential's cell as it was.", "Without spin–orbit coupling, which lowers free atoms of Tl, Pb, Bi and Po, the cohesive energy is too high.", "A label such as Tl1 counts that element's sites, in the structure's order.", "The formation energy is relative to hcp Tl, fcc Ce and solid I₂.", "Our list of phases has no other structure of this formula, so none was compared.", "r²SCAN leaves the 4f electron of trivalent Ce at the Fermi level, which can make an insulator a metal. A partly filled 4f shell has several states in r²SCAN, and a calculation can end in one that is up to 0.1 eV per atom above the lowest."], "caution": "Some of these results are doubtful; see the notes after them.", "structure": {"cell": {"a": 9.624, "b": 12.478, "c": 7.862, "beta": 108.57}, "sites": [["Tl", "2a", 0, 0, 0], ["Tl", "4b", 0.0924, 0.2485, 0.4622], ["Ce", "2a", 0.5073, 0, 0.9193], ["I", "2a", 0.1711, 0, 0.6586], ["I", "2a", 0.3714, 0, 0.2149], ["I", "2a", 0.6856, 0, 0.66], ["I", "4b", 0.2575, 0.3488, 0.1681], ["I", "4b", 0.4311, 0.2362, 0.7834]], "relaxed_in": "r²SCAN+rVV10", "before_relaxation": {"source": "a calculated one from the Alexandria database", "space_group": "Cm", "cell": {"a": 12.764, "b": 10.567, "c": 9.185, "beta": 119.7}, "sites": [["Tl", "2a", 0, 0, 0], ["Tl", "4b", 0.0207, 0.286, 0.5361], ["Ce", "2a", 0.4138, 0, 0.9564], ["I", "2a", 0.1174, 0, 0.7414], ["I", "2a", 0.3236, 0, 0.2205], ["I", "2a", 0.6181, 0, 0.8532], ["I", "4b", 0.0858, 0.3014, 0.2072], ["I", "4b", 0.3381, 0.2403, 0.7231]]}}, "values": {"formation_energy_eV_per_atom": -0.949, "energy_above_hull_meV_per_atom": 74, "cohesive_energy_eV_per_atom": 2.91, "band_gap_eV": 0.41, "gap_is_direct": true, "least_direct_gap_eV": 0.41, "density_g_per_cm3": 6.09, "volume_Å3_per_atom": 40.68, "magnetic_order": "none", "formation_energy_with_spin_orbit_eV_per_atom": -0.904, "band_gap_with_spin_orbit_eV": 0.35, "least_direct_gap_with_spin_orbit_eV": 0.36, "dimensions_of_bonding": 3, "is_polar": true, "nearest_neighbours_Å": {"Ce–I": 3.01, "Tl–I": 3.34}, "neighbours": {"Tl1": "7 I at 3.34 to 3.67 Å", "Tl2": "7 I at 3.37 to 3.94 Å", "Ce": "7 I at 3.01 to 3.23 Å [distorted CeI₇ pentagonal bipyramid]", "I1, I3, I4 and I5": "1 Ce at 3.05 to 3.23 Å and 3 Tl at 3.34 to 3.67 Å", "I2": "1 Ce at 3.01 Å and 3 Tl (1 at 3.43 and 2 at 3.94 Å)"}, "lowest_mixture_of_other_formulas": [{"formula": "Tl2CeI5", "space_group": "Pnma", "share_of_atoms": 0.727, "formation_energy_eV_per_atom": -1.221, "structure_is_from": "Alexandria"}, {"formula": "TlI3", "space_group": "Pnma", "share_of_atoms": 0.182, "formation_energy_eV_per_atom": -0.383, "structure_is_from": "the Materials Project"}, {"formula": "TlI", "space_group": "Cmcm", "share_of_atoms": 0.091, "formation_energy_eV_per_atom": -0.724, "structure_is_from": "the Materials Project"}], "energy_above_that_mixture_meV_per_atom": 74}, "notes_on_the_results": {"notes": ["With a gap as narrow as this crystal's, r²SCAN+rVV10 can put the wrong valley lowest, as it does in Ge.", "The crystal's relaxation moved far from the starting structure.", "Through its 7 I, Tl1 shares a face with 1 Ce, edges with 4 Tl and 1 Ce, and corners with 6 Tl and 2 Ce. Through its 7 I, Tl2 shares edges with 5 Tl and 3 Ce, and corners with 4 Tl and 1 Ce. Through its 7 I, Ce shares a face with 1 Tl, edges with 7 Tl, and corners with 4 Tl.", "No moments survive from a start with parallel spins.", "The band gap is direct, at the zone-boundary point k = (0, 0, 0.5). The conduction bands are as low at Γ, to within 0.01 eV. Here k is in the reciprocal axes of the conventional cell.", "Spin–orbit coupling changes the gap by at most a third, and on average narrows the direct gaps by under a third of the least one, so the bands are taken not to be inverted by it.", "In r²SCAN+rVV10, a gap as narrow as this crystal's is often half the real one, or less.", "Its Ce comes out tetravalent, with no moment, which is doubtful in a compound without N, O, F or Cl: in our tests Ce was trivalent in all 30 such compounds that had a gap and a measured structure, though most of their formulas ask for that. So the real crystal, if it exists, may have moments on Ce, and then a narrower gap or none, whatever the method's usual error."]}, "run_times": {"relaxation_and_ground_state": ["The learned potential PET-MAD, first guess at the structure, which DFT may not use (11 atoms): 15 s on 4 vCPUs (Intel Xeon).", "Our DFT code, r²SCAN+rVV10 single point, 2 runs (11 atoms): 29 s (24 k-points) and 59 s (18 k-points, spin-polarised) on 4 vCPUs (Intel Xeon).", "Our DFT code, r²SCAN+rVV10 single point (11 atoms, 96 k-points): 8 s on 16 vCPUs (AMD EPYC).", "Our DFT code, r²SCAN+rVV10 relaxation, 3 runs (11 atoms): from 6 s (40 k-points, 2 steps) to 43 s (36 k-points, 12 steps) on 16 vCPUs, summing to 74 s.", "Our DFT code, r²SCAN+rVV10 single point with band energies, 2 runs (11 atoms, 60 k-points): 24 s (bands at 10 k-points) and 31 s (bands at 113 k-points) on 16 vCPUs.", "Our DFT code, r²SCAN+rVV10+SOC single point with band energies, 2 runs (11 atoms, 24 k-points): 19 s (bands at 12 k-points) and 28 s (with a search for the band edges over many further k-points) on 16 vCPUs.", "Together these used 56 vCPU-minutes."]}}